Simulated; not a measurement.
{"title": "On SnF₄(001), one Sn atom takes 2 tfac in exchange for the surface's halide", "sort": "ligand exchange", "process": "A model of a step in thermal atomic layer etching. Materials and reagents are varied systematically, so this pair needn't be a known or workable etch.", "surface": "SnF₄(001). The reacting atom is one of the top Sn atoms, chosen for its low coordination. It starts with 6 F as neighbours, of which 2 F are terminal.", "notation": "Each energy is that of its equation's right side less the left, so it's negative where energy is released. What isn't in square brackets is a gas. tfac is trifluoroacetylacetonate.", "series": [{"series": "On fluorides and fluorinated surfaces, a metal atom takes 2 tfac in exchange for the surface's halide", "what_changes": "the surface", "here": "SnF₄(001)"}, {"series": "On SnF₄(001), one Sn atom takes 2 of an anionic ligand in exchange for the surface's halide", "what_changes": "the ligand", "here": "tfac"}, {"series": "On SnF₄(001), one Sn atom takes one tfac after another", "what_changes": "their number", "here": 2}], "method": {"slab": "The slab was cut from the crystal, at r²SCAN+rVV10's lattice, as a stoichiometric and nonpolar one whose ending the learned potential PET-MAD chose. Both its sides were relaxed in r²SCAN+rVV10 before its lowest atoms were held. For this record DFT relaxed all but the 40 held atoms of the slab's 150 (Sn₃₀F₁₂₀), in a periodic cell of 12.84 by 12.84 Å at 90° (1.65 nm²) that is 30 Å high.", "dft": "Plane-wave PAW DFT in our DFT code, with a cutoff of 570 eV (around which the plane waves fade out), the Γ point alone, Gaussian smearing of 0.02 eV and a dipole correction. Each gas is one molecule in a box, at the same cutoff. Structures were converged on r²SCAN+rVV10's own forces, to 0.03 eV/Å unless a doubt says otherwise, by our optimiser, in which a learned potential only chooses the next point. Each energy is then a single point with a search for lower electronic states, magnetic ones included. The values in HSE06-D3(BJ), rev-vdW-DF2, RPBE and ωB97M-V are such single points on r²SCAN+rVV10's structures, and not those methods' own minima or saddles. RPBE has no dispersion term, so can put a state that dispersion binds, as it does a large adsorbed molecule, far too high.", "search": "Each changed surface was searched with the potential PET-MAD-S 1.6, learned from r²SCAN without spin, with D3(BJ) added, in 192 to 480 relaxations from random starts, short hot dynamics, ligands placed anew and hops of anions. Only forms in which every ligand is whole and bonded to the reacting atom, and no other metal atom has moved by over 1.6 Å, were counted. Those counts include a deeper search, from new starts and with more moves of anions, for the surface with 2 tfac on its Sn atom and 2 F fewer and the surface without its Sn atom and 4 F. The vacancy was also searched without the limit on moves, which gained 0.1 eV at most. Molecules' shapes and spins were searched with the learned potential OrbMol-v2. DFT relaxed the lowest one or few of each, and its own lowest is given. A lower form may exist.", "crystal": "The bulk crystal is SnF₄ in the space group I4/mmm, relaxed in r²SCAN+rVV10, with a 6×6×7 mesh of k-points."}, "known_errors": ["This sort missed our check against the temperatures at which chlorosilanes and TiCl₄ begin to etch fluoride powders, which tests only an order. Over 17 cases, the energy of an atom's whole removal from one flat face in r²SCAN+rVV10 put 28 of 38 like pairs (74%) in the measured order, where the mark was 75% and chance gives 50%. Those cases rest on seven slabs, and no other ligand or sort of surface was tested.", "A search with twice the effort and another seed led DFT to a form of one of the changed surfaces over 0.1 eV lower in 11 of 46 repeated cases (by up to 1.33 eV). Those repeats were made without any deeper search. On halides, slabs with 1.5 to 2.1 times the atoms changed 12 cases' energies by 0.076 eV on average (2.1% of their mean size), and by at most 0.22. VASP, on the same structures and where it found the same total moments, changed 26 cases' energies by 0.035 eV on average (1.3% of their mean size), and by at most 0.18. A finer k-mesh changed 24 cases' energies by 0.007 eV on average (0.2% of their mean size), and by at most 0.08.", "With two or more ligands on the atom, one search alone can miss a far lower form. ", "Molecules and crystals passed our check of the changes between like cases, against measured or tabulated enthalpies, which include the vibrations that these energies lack. r²SCAN+rVV10's mean errors, with their shares of the enthalpies' mean size, were 0.17 eV (5%) for 19 sublimations of halides, 0.10 eV (9%) for 13 gaseous dimers and adducts, 0.31 eV (33%) for 9 gas reactions that each exchange two to four F for Cl (half of it from InF₃ alone) and 0.33 eV (35%) for 4 reactions that form gaseous acetylacetonates. In the first two groups its values mostly lie above the enthalpies. On r²SCAN+rVV10's structures the four shares were 4, 8, 50 and 52% in HSE06-D3(BJ); 11, 10, 39 and 46% in rev-vdW-DF2; 43, 42, 41 and 53% in RPBE; 4, 5, 35 and 24% in ωB97M-V.", "Energies are electronic ones, extrapolated to no smearing, with no zero-point, thermal or entropy terms and no spin–orbit coupling. They hold for this slab and coverage, and the slab's size wasn't varied for this case.", "These are differences between minima. No barrier was calculated, nor any decomposition of the ligands, and each gas is the one written molecule, though some would condense or form larger ones."], "values": [{"quantity": "energy to take up the last ligand from its acid", "definition": "[the surface with 1 tfac on its Sn atom and 1 F fewer] + Htfac → [the surface with 2 tfac on its Sn atom and 2 F fewer] + HF", "eV": {"r²SCAN+rVV10": 0.12, "HSE06-D3(BJ)": 0.28, "rev-vdW-DF2": -0.13, "RPBE": 0.41, "ωB97M-V": 0.03}, "agreement": "The 4 methods with dispersion disagree on the sign, and span 0.41 eV, at least twice the size of r²SCAN+rVV10's value. RPBE, without dispersion, has the same sign as r²SCAN+rVV10."}, {"quantity": "energy for the atom to leave with its ligands", "definition": "[the surface with 2 tfac on its Sn atom and 2 F fewer] → [the surface without its Sn atom and 4 F] + SnF₂(tfac)₂", "eV": {"r²SCAN+rVV10": 3.81, "HSE06-D3(BJ)": 3.15, "rev-vdW-DF2": 2.98, "RPBE": 0.5, "ωB97M-V": 3.65}, "agreement": "The 4 methods with dispersion agree on the sign, and span 0.83 eV, or 22% of r²SCAN+rVV10's value. RPBE, without dispersion, has the same sign as r²SCAN+rVV10."}, {"quantity": "energy for the atom to leave as its plain halide", "definition": "[the starting surface] → [the surface without its Sn atom and 4 F] + SnF₄", "eV": {"r²SCAN+rVV10": 4.56, "HSE06-D3(BJ)": 4.04, "rev-vdW-DF2": 3.28, "RPBE": 1.47, "ωB97M-V": 4.3}, "agreement": "The 4 methods with dispersion agree on the sign, and span 1.28 eV, or 28% of r²SCAN+rVV10's value. RPBE, without dispersion, has the same sign as r²SCAN+rVV10."}, {"quantity": "energy of the whole removal from this site", "definition": "[the starting surface] + 2 Htfac → [the surface without its Sn atom and 4 F] + SnF₂(tfac)₂ + 2 HF", "eV": {"r²SCAN+rVV10": 3.65, "HSE06-D3(BJ)": 3.25, "rev-vdW-DF2": 2.66, "RPBE": 1.47, "ωB97M-V": 3.33}, "agreement": "The 4 methods with dispersion agree on the sign, and span 0.99 eV, or 27% of r²SCAN+rVV10's value. RPBE, without dispersion, has the same sign as r²SCAN+rVV10."}, {"quantity": "energy of the whole removal from the bulk crystal", "definition": "[one Sn atom's share of the bulk crystal] + 2 Htfac → SnF₂(tfac)₂ + 2 HF", "eV": {"r²SCAN+rVV10": 1.22, "HSE06-D3(BJ)": 0.96, "rev-vdW-DF2": 0.85, "RPBE": 0.3, "ωB97M-V": 1.0}, "agreement": "The 4 methods with dispersion agree on the sign, and span 0.37 eV, or 30% of r²SCAN+rVV10's value. RPBE, without dispersion, has the same sign as r²SCAN+rVV10."}], "states": {"about": "All of these are r²SCAN+rVV10's, unless a key names another method. An atom's number is its place in the cell, and a bonded neighbour is any atom within about 1.3 times the sum of the covalent radii. A slab's gap and edges are those of the whole thin slab at its k-points, surface states and underside included, so they aren't the material's own. Where a molecule has no bound empty level, its LUMO is a state of its box. The dipole is the whole cell's, and is positive where its positive end is on top. Numbers differ from state to state. Positions are those of the reacting atom, its ligands and their bonded neighbours, or of the atoms around a vacancy, with the vacuum along +z.", "each": [{"state": "the starting surface", "formula": "Sn₃₀F₁₂₀", "bonded_neighbours_Å": {"Sn13": "F79 1.87, F80 1.89, F78 2.03, F83 2.03, F117 2.03, F92 2.03"}, "bonds_that_tie_it_to_the_surface_Å": {"Sn13": [2.03, 2.03, 2.03, 2.03]}, "bader_charges_e": {"Sn13": 2.87}, "gap_eV": {"r²SCAN+rVV10": 4.47, "HSE06-D3(BJ)": 5.94}, "band_edges_from_the_vacuum_eV": {"r²SCAN+rVV10": {"highest_filled": -11.32, "lowest_empty": -6.85}, "HSE06-D3(BJ)": {"highest_filled": -12.55, "lowest_empty": -6.61}}, "dipole_e_Å": 0.0, "positions_Å": "Sn13 6.42 0.00 15.54; F78 7.06 1.93 15.56; F79 6.42 0.00 17.41; F80 6.42 0.00 13.65; F83 8.35 -0.64 15.56; F92 5.78 -1.93 15.56; F117 4.49 0.64 15.56"}, {"state": "the surface with 1 tfac on its Sn atom and 1 F fewer", "formula": "Sn₃₀C₅H₄O₂F₁₂₂", "other_starts_relaxed_by_dft_lie_higher_by_eV": [0.0, 0.22, 0.48], "bonded_neighbours_Å": {"Sn13": "F80 1.91, F78 2.10, F116 2.10, F79 2.10, F83 2.11, O150 2.05, O159 2.09"}, "bonds_that_tie_it_to_the_surface_Å": {"Sn13": [2.1, 2.1, 2.1, 2.11]}, "ligands'_bonds_to_metal_atoms_Å": ["tfac: O150–Sn13 2.05, O159–Sn13 2.09"], "rise_from_its_starting_place_Å": 0.25, "bader_charges_e": {"Sn13": 2.8, "O150": -1.19, "O159": -1.21, "sum over the ligands": -0.52}, "gap_eV": {"r²SCAN+rVV10": 2.15, "HSE06-D3(BJ)": 2.94}, "dipole_e_Å": 0.97}, {"state": "the surface with 2 tfac on its Sn atom and 2 F fewer", "formula": "Sn₃₀C₁₀H₈O₄F₁₂₄", "other_starts_relaxed_by_dft_lie_higher_by_eV": [0.1, 0.12], "bonded_neighbours_Å": {"Sn13": "O163 2.09, O149 2.09, O172 2.16, O158 2.16, F81 2.19, F115 2.19, F78 2.22, F90 2.23"}, "bonds_that_tie_it_to_the_surface_Å": {"Sn13": [2.19, 2.19, 2.22, 2.23]}, "ligands'_bonds_to_metal_atoms_Å": ["tfac: O149–Sn13 2.09, O158–Sn13 2.16", "tfac: O163–Sn13 2.09, O172–Sn13 2.16"], "rise_from_its_starting_place_Å": 1.22, "bader_charges_e": {"Sn13": 2.74, "O149": -1.2, "O158": -1.2, "O163": -1.19, "O172": -1.2, "sum over the ligands": -1.14}, "gap_eV": {"r²SCAN+rVV10": 1.45, "HSE06-D3(BJ)": 2.21}, "band_edges_from_the_vacuum_eV": {"r²SCAN+rVV10": {"highest_filled": -6.94, "lowest_empty": -5.49}, "HSE06-D3(BJ)": {"highest_filled": -7.44, "lowest_empty": -5.23}}, "dipole_e_Å": 1.26, "positions_Å": "Sn13 6.42 0.00 16.76; F78 7.00 1.75 15.52; F81 8.14 -0.63 15.56; F90 5.85 -1.75 15.52; F115 4.71 0.64 15.56; O149 5.58 1.56 17.88; C150 5.97 1.85 19.07; C151 4.82 2.40 19.92; F152 4.13 3.33 19.27; F153 3.99 1.39 20.23; F154 5.26 2.93 21.08; C155 7.22 1.71 19.61; C156 8.32 1.30 18.82; C157 9.70 1.46 19.35; O158 8.20 0.85 17.64; H159 7.39 2.02 20.63; H160 10.05 2.46 19.08; H161 10.37 0.74 18.90; H162 9.71 1.38 20.44; O163 7.26 -1.56 17.87; C164 6.88 -1.84 19.07; C165 8.03 -2.39 19.92; F166 8.72 -3.32 19.27; F167 8.87 -1.37 20.22; F168 7.60 -2.91 21.08; C169 5.64 -1.69 19.61; C170 4.53 -1.29 18.83; C171 3.16 -1.43 19.37; O172 4.65 -0.85 17.64; H173 5.47 -2.00 20.63; H174 3.15 -1.35 20.45; H175 2.79 -2.43 19.10; H176 2.49 -0.70 18.92"}, {"state": "Htfac", "formula": "C₅H₅O₂F₃", "bonded_neighbours_Å": {"H1": "O11 1.02"}, "bader_charges_e": {"H1": 0.65, "O11": -1.19}}, {"state": "HF", "formula": "HF", "bonded_neighbours_Å": {"H1": "F2 0.92"}, "bader_charges_e": {"H1": 0.72, "F2": -0.72}}, {"state": "the surface without its Sn atom and 4 F", "formula": "Sn₂₉F₁₁₆", "other_starts_relaxed_by_dft_lie_higher_by_eV": [0.0, 0.07, 0.16], "bonded_neighbours_Å": {"F82": "Sn4 1.90", "F78": "Sn21 1.90", "F77": "Sn10 1.86", "F79": "Sn20 1.90", "Sn21": "F113 1.88, F78 1.90, F114 1.92, F123 2.08, F112 2.10, F143 2.13", "Sn15": "F92 1.86, F93 1.88, F102 2.00, F124 2.01, F91 2.04", "Sn10": "F77 1.86, F70 1.88, F67 2.00, F68 2.01, F69 2.04", "Sn20": "F105 1.89, F79 1.90, F111 2.02, F75 2.03, F99 2.04, F110 2.04"}, "gap_eV": {"r²SCAN+rVV10": 3.42, "HSE06-D3(BJ)": 4.88}, "dipole_e_Å": 0.05, "positions_Å": "Sn10 7.72 16.62 15.20; Sn15 5.11 9.08 15.18; Sn20 5.14 15.41 11.73; Sn21 2.71 14.12 15.61; F77 7.22 15.30 16.40; F78 4.50 13.52 15.63; F79 5.30 15.49 13.62; F82 8.34 12.18 15.63"}, {"state": "SnF₂(tfac)₂", "formula": "SnC₁₀H₈O₄F₈", "other_starts_relaxed_by_dft_lie_higher_by_eV": [0.04], "bonded_neighbours_Å": {"Sn1": "F2 1.91, F3 1.91, O27 2.08, O13 2.08, O4 2.11, O18 2.11"}, "bader_charges_e": {"Sn1": 2.73, "F2": -0.72, "F3": -0.72, "O4": -1.21, "O13": -1.22, "O18": -1.21, "O27": -1.22}, "homo_lumo_gap_eV": {"r²SCAN+rVV10": 3.65, "HSE06-D3(BJ)": 4.5}, "positions_Å": "Sn1 10.01 11.37 9.70; F2 8.99 12.20 11.08; F3 10.20 12.86 8.53; O4 9.96 9.55 10.77; C5 9.36 8.50 10.38; C6 9.79 7.26 11.17; F7 11.11 7.05 10.99; F8 9.15 6.15 10.79; F9 9.58 7.44 12.48; C10 8.43 8.37 9.37; C11 7.96 9.43 8.58; C12 6.90 9.19 7.56; O13 8.37 10.64 8.66; H14 8.02 7.39 9.19; H15 6.46 8.20 7.64; H16 7.35 9.30 6.57; H17 6.13 9.96 7.64; O18 11.14 10.18 8.37; C19 12.29 9.70 8.63; C20 12.69 8.61 7.63; F21 11.82 7.60 7.70; F22 12.67 9.09 6.38; F23 13.91 8.12 7.86; C24 13.15 10.03 9.65; C25 12.88 11.02 10.62; C26 13.91 11.36 11.65; O27 11.80 11.69 10.71; H28 14.10 9.52 9.70; H29 14.07 12.44 11.65; H30 13.53 11.09 12.63; H31 14.86 10.84 11.47"}, {"state": "SnF₄", "formula": "SnF₄", "bonded_neighbours_Å": {"Sn1": "F5 1.88, F4 1.88, F2 1.88, F3 1.88"}, "bader_charges_e": {"Sn1": 2.72, "F5": -0.68}}]}, "run_times": ["r²SCAN+rVV10 relaxation in our DFT code, with the learned potential PET-MAD choosing the steps, 17 runs (145 to 176 atoms): 55 to 787 s each on 16 vCPUs (AMD EPYC, AMD EPYC 9755, Intel Xeon).", "r²SCAN+rVV10 single point in our DFT code, with a search for lower electronic states, 17 runs (145 to 176 atoms): 74 to 444 s each on 16 vCPUs (AMD EPYC, AMD EPYC 9755, Intel Xeon, Intel Xeon 6975P-C).", "search for low forms with the learned potential PET-MAD and D3(BJ), 7 runs (145 to 176 atoms): 1,946 to 8,498 s each on 16 vCPUs (AMD EPYC, Intel Xeon).", "search for low forms with the learned potential PET-MAD and D3(BJ) (150 atoms): 3,029 s on 32 vCPUs (AMD EPYC).", "rev-vdW-DF2 single point in our DFT code, with a search for lower electronic states, 5 runs (145 to 176 atoms): 54 to 89 s each on 16 vCPUs (AMD EPYC).", "RPBE single point in our DFT code, with a search for lower electronic states, 5 runs (145 to 176 atoms): 41 to 113 s each on 16 vCPUs (AMD EPYC, Intel Xeon).", "HSE06-D3(BJ) single point in our DFT code, with a search for lower electronic states, 2 runs (145 to 150 atoms): 19 to 20 s each on one H200.", "ωB97M-V single point in our DFT code, with a search for lower electronic states, 2 runs (145 to 150 atoms): 34 to 40 s each on one H200.", "HSE06-D3(BJ) single point in our DFT code, with a search for lower electronic states, 2 runs (163 to 176 atoms): 21 to 22 s each on one H100.", "ωB97M-V single point in our DFT code, with a search for lower electronic states, 2 runs (163 to 176 atoms): 49 to 54 s each on one H100.", "search for a molecule's low forms with the learned potential OrbMol-v2, 4 runs (2 to 31 atoms): 13 to 285 s each on 8 vCPUs (AMD EPYC).", "r²SCAN+rVV10 relaxation of a molecule in our DFT code, with the learned potential OrbMol-v2 choosing the steps, 5 runs (2 to 31 atoms): 12 to 133 s each on 16 vCPUs (AMD EPYC, Intel Xeon).", "r²SCAN+rVV10 single point of a molecule in our DFT code, with a search for lower electronic states, 3 runs (15 to 31 atoms): 43 to 71 s each on 16 vCPUs (AMD EPYC).", "rev-vdW-DF2 single point of a molecule in our DFT code, with a search for lower electronic states, 2 runs (15 to 31 atoms): 20 to 71 s each on 16 vCPUs (AMD EPYC, Intel Xeon).", "RPBE single point of a molecule in our DFT code, with a search for lower electronic states, 2 runs (15 to 31 atoms): 10 to 20 s each on 16 vCPUs (AMD EPYC).", "HSE06-D3(BJ) single point of a molecule in our DFT code, with a search for lower electronic states, 2 runs (5 to 15 atoms): 10 to 19 s each on one H200.", "ωB97M-V single point of a molecule in our DFT code, with a search for lower electronic states, 2 runs (5 to 15 atoms): 13 to 22 s each on one H200.", "r²SCAN+rVV10 single point of a molecule in our DFT code, with a search for lower electronic states, 2 runs (2 to 5 atoms): 32 to 35 s each on 8 vCPUs (AMD EPYC).", "rev-vdW-DF2 single point of a molecule in our DFT code, with a search for lower electronic states, 2 runs (2 to 5 atoms): 18 to 20 s each on 8 vCPUs (AMD EPYC).", "RPBE single point of a molecule in our DFT code, with a search for lower electronic states, 2 runs (2 to 5 atoms): 9 to 10 s each on 8 vCPUs (AMD EPYC).", "HSE06-D3(BJ) single point of a molecule in our DFT code, with a search for lower electronic states (2 atoms): 19 s on 8 vCPUs (AMD EPYC).", "ωB97M-V single point of a molecule in our DFT code, with a search for lower electronic states (2 atoms): 66 s on 8 vCPUs (AMD EPYC).", "HSE06-D3(BJ) single point of a molecule in our DFT code, with a search for lower electronic states (31 atoms): 14 s on one H100.", "ωB97M-V single point of a molecule in our DFT code, with a search for lower electronic states (31 atoms): 29 s on one H100.", "HSE06-D3(BJ) single point in our DFT code, with a search for lower electronic states (145 atoms): 587 s on 16 vCPUs (Intel Xeon 6975P-C).", "ωB97M-V single point in our DFT code, with a search for lower electronic states (145 atoms): 1,337 s on 16 vCPUs (AMD EPYC).", "r²SCAN+rVV10 single point of the bulk crystal in our DFT code, with a search for lower electronic states (5 atoms): 7 s on 16 vCPUs (AMD EPYC).", "rev-vdW-DF2 single point of the bulk crystal in our DFT code, with a search for lower electronic states (5 atoms): 5 s on 16 vCPUs (AMD EPYC).", "RPBE single point of the bulk crystal in our DFT code, with a search for lower electronic states (5 atoms): 6 s on 16 vCPUs (AMD EPYC).", "HSE06-D3(BJ) single point of the bulk crystal in our DFT code, with a search for lower electronic states (5 atoms): 16 s on one H200.", "ωB97M-V single point of the bulk crystal in our DFT code, with a search for lower electronic states (5 atoms): 18 s on one H100."]}